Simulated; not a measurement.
{"formula": "Ca3Cu2Al3", "space_group": "Pnma", "property": "relaxed structure and formation energy", "method": {"name": "r²SCAN", "program": "dft", "known_error": "On alloys and other crystals with few anions or none in our tests, it missed measured formation enthalpies by 0.05 eV per atom and volumes by 1.5% on average. Its competing phases and elements may have used any of our builds. Put on one zero, their energies agreed within 0.13 meV per atom in nine of ten, but about one magnetic run in fifty ended in another state."}, "notes": ["A learned potential took the relaxation's first steps, and DFT finished it. No distortion of lower symmetry was looked for, except any that an order of spins or orbitals brings, so the crystal may be unstable against one.", "The hull is built from a list of measured and predicted phases of these elements, in the same method. Most of those were relaxed by a learned potential and then loosely by DFT, which in a few left the potential's cell as it was.", "In our tests the cohesive energies of 22 transition metals missed by 0.4 eV per atom on average, and a compound carries its elements' errors in proportion.", "The states at the Fermi level are averaged over about 0.1 eV.", "A label such as Ca1 counts that element's sites, in the structure's order.", "The formation energy is relative to fcc Ca, fcc Cu and fcc Al.", "Our list of phases has no other structure of this formula, so none was compared."], "structure": {"cell": {"a": 7.984, "b": 15.278, "c": 5.792}, "sites": [["Ca", "4c", 0.1876, 0.25, 0.1113], ["Ca", "8d", 0.0375, 0.1094, 0.6144], ["Cu", "8d", 0.1144, 0.6034, 0.886], ["Al", "4c", 0.3395, 0.25, 0.5913], ["Al", "8d", 0.1737, 0.036, 0.1122]], "relaxed_in": "r²SCAN", "before_relaxation": {"source": "a calculated one from the Alexandria database", "space_group": "Pnma", "cell": {"a": 8.017, "b": 15.322, "c": 5.825}, "sites": [["Ca", "4c", 0.1847, 0.25, 0.1135], ["Ca", "8d", 0.0363, 0.1096, 0.6148], ["Cu", "8d", 0.1143, 0.604, 0.8856], ["Al", "4c", 0.3356, 0.25, 0.5972], ["Al", "8d", 0.1745, 0.0361, 0.1109]]}}, "values": {"formation_energy_eV_per_atom": -0.233, "energy_above_hull_meV_per_atom": 63, "cohesive_energy_eV_per_atom": 3.34, "band_gap_eV": 0.0, "states_at_fermi_level_per_eV_per_atom": 0.56, "unenhanced_sommerfeld_coefficient_mJ_per_K2_per_mol_of_atoms": 1.33, "density_g_per_cm3": 3.09, "volume_Å3_per_atom": 22.08, "magnetic_order": "none", "dimensions_of_bonding": 3, "is_polar": false, "nearest_neighbours_Å": {"Cu–Al": 2.52, "Ca–Al": 3.02, "Ca–Cu": 3.08}, "neighbours": {"Ca1": "5 Al at 3.02 to 3.27 Å, 4 Cu (2 at 3.17 and 2 at 3.29 Å) and 6 Ca (2 at 3.76, 2 at 3.79 and 2 at 3.81 Å)", "Ca2": "3 Cu (1 at 3.08 and 2 at 3.14 Å), 7 Al at 3.17 to 3.38 Å and 4 Ca at 3.64 to 3.81 Å [1 more Cu at 3.66 Å]", "Cu": "4 Al (1 at 2.52, 2 at 2.54 and 1 at 2.56 Å) and 5 Ca at 3.08 to 3.29 Å", "Al1": "2 Cu at 2.56 Å (122° apart) and 7 Ca at 3.02 to 3.25 Å", "Al2": "3 Cu (1 at 2.52 and 2 at 2.54 Å), 6 Ca at 3.20 to 3.38 Å and 3 Al (1 at 3.26 and 2 at 3.33 Å)"}, "shortest_distances_of_other_pairs_Å": {"Cu–Cu": 3.88}, "lowest_mixture_of_other_formulas": [{"formula": "CaCuAl2", "space_group": "Cmcm", "share_of_atoms": 0.511, "formation_energy_eV_per_atom": -0.362, "structure_is_by_analogy": true}, {"formula": "Ca3Cu4Al2", "space_group": "C2/m", "share_of_atoms": 0.275, "formation_energy_eV_per_atom": -0.261, "structure_is_from": "Alexandria"}, {"formula": "Ca8Al3", "space_group": "P-1", "share_of_atoms": 0.214, "formation_energy_eV_per_atom": -0.185, "structure_is_from": "the Materials Project"}], "energy_above_that_mixture_meV_per_atom": 63}, "notes_on_the_results": {"notes": ["No moments survive from a start with parallel spins."]}, "run_times": {"relaxation_and_ground_state": ["The learned potential PET-MAD, first guess at the structure, which DFT may not use (32 atoms): 12 s on 4 vCPUs (AMD EPYC).", "r²SCAN single point (32 atoms, 12 k-points, spin-polarised): 1.7 min on 4 vCPUs (Intel Xeon).", "r²SCAN single point, 3 runs (32 atoms): from 21 s (48 k-points, light settings) to 42 s (140 k-points) on 16 vCPUs (Intel Xeon), summing to 1.7 min.", "r²SCAN relaxation (32 atoms, 60 k-points, 5 steps): 40 s on 16 vCPUs (Intel Xeon).", "r²SCAN single point with band energies (32 atoms, 64 k-points, bands at 84 k-points): 62 s on 16 vCPUs (Intel Xeon).", "Together these used 62 vCPU-minutes."]}}